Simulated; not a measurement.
{"formula": "GaAl3N4", "space_group": "Pm", "property": "Seebeck coefficient against doping and temperature", "of": {"carriers": "electrons"}, "method": {"name": "Boltzmann equation at a constant relaxation time, on r²SCAN's bands with spin–orbit coupling", "program": "The DFT code and BoltzTraP2 26.3.1"}, "notes": ["BoltzTraP2 interpolated the bands from 280 k-points that symmetry leaves distinct, and misses further points near the edges by about 1 meV.", "Each mass is that of one parabolic band with as many electrons and the same conductivity or Seebeck coefficient.", "The values without an axis are for grains of all orientations side by side. In so low a symmetry the axes are the conductivity's principal ones, which are found anew at each doping and temperature.", "While one sign of carrier conducts, the coefficient depends on how the relaxation time changes with energy, and not on its length. The second set of values has scattering in proportion to the density of states, which in doped crystals missed measurements by more, nearly always falling short, and sometimes had the wrong sign.", "The highest power factor is sought among the dopings of 10¹⁷ to 10²¹ per cm³ that give the coefficient the carriers' own sign, and leave the Fermi level within 0.5 eV of the gap.", "Doping only moves the Fermi level in the static crystal's bands, which is crude at 10²¹ per cm³. Phonon drag and polarons are left out, and whether the crystal can be so doped or so heated isn't calculated.", "The remaining notes are on the crystal's structure and ground state.", "The gap in r²SCAN is typically 20 to 30% too narrow, by our tests."], "caution": "Some of these results are doubtful; see the notes after them.", "values": {"net_doping_per_cm3": [1e+18, 1e+19, 1e+20, 1e+21], "seebeck_coefficient_microvolt_per_K": {"300 K": [-334, -152, -42, null], "600 K": [-424, -232, -81, null], "900 K": [-478, -283, -115, null]}, "seebeck_coefficient_with_scattering_by_density_of_states_microvolt_per_K": {"300 K": [-285, -113, -23, null], "600 K": [-374, -185, -48, null], "900 K": [-425, -232, -72, null]}, "seebeck_coefficient_by_axis_microvolt_per_K": {"best conducting": {"300 K": [-334, -152, -42, null], "600 K": [-424, -232, -81, null], "900 K": [-478, -284, -115, null]}, "second": {"300 K": [-334, -152, -42, null], "600 K": [-424, -232, -81, null], "900 K": [-479, -284, -116, null]}, "third": {"300 K": [-334, -152, -41, null], "600 K": [-424, -232, -80, null], "900 K": [-477, -282, -113, null]}}, "conductivity_over_relaxation_time_1e18_per_ohm_m_s": {"300 K": [0.096, 0.94, 8.5, null], "600 K": [0.092, 0.91, 8.3, null], "900 K": [0.088, 0.87, 8.1, null]}, "conductivity_over_relaxation_time_by_axis_1e18_per_ohm_m_s": {"best conducting": {"300 K": [0.098, 0.96, 8.7, null], "600 K": [0.094, 0.93, 8.6, null], "900 K": [0.091, 0.9, 8.4, null]}, "second": {"300 K": [0.097, 0.95, 8.6, null], "600 K": [0.093, 0.92, 8.5, null], "900 K": [0.089, 0.89, 8.3, null]}, "third": {"300 K": [0.092, 0.91, 8.1, null], "600 K": [0.088, 0.87, 7.9, null], "900 K": [0.085, 0.84, 7.7, null]}}, "fermi_level_above_the_conduction_band_bottom_eV": {"300 K": [-0.03, 0.05, 0.25, null], "600 K": [-0.12, 0.01, 0.24, null], "900 K": [-0.24, -0.05, 0.23, null]}, "conductivity_mass_in_electron_masses": {"300 K": [0.3, 0.3, 0.33, null], "600 K": [0.31, 0.31, 0.34, null], "900 K": [0.32, 0.32, 0.35, null]}, "seebeck_mass_in_electron_masses": {"300 K": [0.29, 0.29, 0.3, null], "600 K": [0.29, 0.29, 0.3, null], "900 K": [0.3, 0.3, 0.31, null]}, "highest_power_factor_over_relaxation_time_1e10_W_per_m_K2_s": {"300 K": 2.2, "600 K": 6.1, "900 K": 11}, "doping_at_that_power_factor_per_cm3": {"300 K": 1e+19, "600 K": 4e+19, "900 K": 7e+19}, "seebeck_coefficient_at_that_power_factor_microvolt_per_K": {"300 K": -129, "600 K": -134, "900 K": -136}, "gap_of_these_bands_eV": 4.14}, "structure": {"cell": {"a": 5.038, "b": 3.125, "c": 5.411, "beta": 90.04}, "sites": [["Ga", "1a", 0, 0, 0], ["Al", "1a", 0.4985, 0, 0.3346], ["Al", "1b", 0.4988, 0.5, 0.8313], ["Al", "1b", 0.9992, 0.5, 0.4989], ["N", "1a", 0.3888, 0, 0.9999], ["N", "1a", 0.8761, 0, 0.3403], ["N", "1b", 0.3768, 0.5, 0.4991], ["N", "1b", 0.8741, 0.5, 0.8255]], "relaxed_in": "r²SCAN", "starting_structure": "a calculated one from the Materials Project"}, "ground_state": {"method": "r²SCAN", "program": "dft", "energy_above_hull_meV_per_atom": 4, "magnetic_order": "none"}, "notes_on_the_results": {"notes": ["The bands have a gap of 4.14 eV, against a gap of 4.15 eV without spin–orbit coupling.", "Within 0.3 eV of their bottom, the conduction bands have minima at Γ (one valley).", "A null Seebeck coefficient at one doping is where the Fermi level would lie over 0.5 eV beyond the gap, which wasn't calculated."], "on_the_method": {"known_error": "In our only tests with gaps over 1 eV in r²SCAN, on three oxides and TiCoSb, whose gaps reach 2.2 eV, it fell short of all 14 measured coefficients, typically by a third."}}, "run_times": {"this_property": ["r²SCAN+SOC single point with band energies, 3 runs (8 atoms, 108 k-points): from 13 s (bands at 46 k-points) to 34 s (bands at 128 k-points) on 4 vCPUs, summing to 61 s.", "BoltzTraP2, band interpolation and Boltzmann transport (8 atoms, 14 bands, 280 irreducible k-points): 12 s on 4 vCPUs (Intel Xeon).", "BoltzTraP2, band interpolation and search for valleys (8 atoms, 14 bands, 280 irreducible k-points): 7 s on 4 vCPUs (AMD EPYC).", "Together these used 5.3 vCPU-minutes."]}}